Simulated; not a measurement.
{"what": "The passage of one CH₄ molecule from the gas through graphene with a six-atom hole (one ring) whose 6 rim atoms are replaced by O.", "series": ["Gases through graphene with a six-atom hole (one ring) whose 6 rim atoms are replaced by O (the gas changes)", "CH₄ through openings in graphene (the opening changes)"], "method": "Plane-wave PAW DFT in VASP 6.6.1, with Gaussian smearing of 0.05 eV, and a correction of the energy for the cell's dipole. Structures, and every value that names no other method, are from r²SCAN+rVV10 on a shifted 2×2 k-mesh, at its own lattice constant. Structures, paths and vibrations are on quicker settings (450 eV, coarser grids and softer datasets), and the values under energies are single points at 500 eV. At each minimum and top the next lower total moment was tried too. So was the next higher, if the free guest and the empty sheet have that much, if moments were opposed, or if the gap for turning a spin was under 1.2 eV. Where a low-lying state had two or more unpaired electrons on separate atoms, one start with those opposed was tried as well. The values of HSE06+D3(BJ), rev-vdW-DF2, RPBE+D3(0) are single points at those structures, from r²SCAN+rVV10's lowest spin state and any of another total within 0.4 eV, and not their own minima or saddles. D3 is added by the library dftd3, with no three-body term. Each value under energies includes the change that r²SCAN+rVV10 gave on a shifted 4×4 k-mesh. The periodic cell is neutral, with one guest, and the sheet free-standing, with no substrate or field. Spin is collinear, with no spin–orbit coupling. Energies are static, with no zero-point or thermal terms, except where they say so.", "search": "The learned potential PET-MAD-S 1.6 proposed the structures. It relaxed the gas from 36 random places and turns within the sheet, each at a fixed height and within 3.0 Å of the defect's middle, and from ten above it. From 1 of the lowest of those in which the gas and the sheet stayed whole, it pulled the gas out to both sides, which gave 1 whole way through. r²SCAN+rVV10 followed the lowest from end to end, by our own optimiser: each image was relaxed across the path, with a spring to its proposed place, and the saddles of any highest humps were then converged with no spring. A saddle's order was tested only in the gas's own vibrations. Minima were relaxed in r²SCAN+rVV10 with every atom free and the cell fixed. No way was tried on which the gas comes out in pieces or changes atoms with the sheet, and reactions weren't searched for, so a lower route or minimum may exist.", "lab_check": "This kind missed four of its five marks against measurements, in r²SCAN+rVV10, one of them only for want of two rates. The barriers out of bilayer silica's cage for Ar, Kr and Xe are 1% under, 11% over and 22% over those that we infer from release temperatures on Ru (Zhong et al., Adv. Funct. Mater. 29, 1806583), so their rise from Ar to Xe is 57% too steep. Ten wells on graphene are 19% deeper in all than values scaled from graphite's, and neon's twice as deep. Three wells' heights are within 4%. Of twelve measured limits on rates through perfect sheets, ten are met, and for two we have no rate. We found no measured barrier for a known vacancy, boundary or hole, so those are unchecked.", "known_errors": "The search can miss a lower path or minimum. Eight random cases were searched again, harder and from another seed: seven gave the same within 2 meV, and one a top 16% higher. In cells 1.8 times as large, three cases on graphene and h-BN had tops and wells within 7%. The other functionals are at the main one's lattice constant, so part of their spread is strain. In graphene and h-BN, RPBE gains about 0.8 eV for each Å by which the sheet's bonds lengthen in all, which can be most of a low barrier, and rev-vdW-DF2 a third of that. On the chalcogenides that turns the relaxations' noise into up to 0.01 eV, or all of helium's well. ", "definitions": "Energies count from the free, relaxed gas and the empty sheet, unless they say otherwise. The path runs from above the sheet to below it. A height is that of the gas's centre of mass over the sheet's middle plane, as that lies about the opening. A well is a minimum in which the gas is whole, and none of its atoms lies within 1.2 times their covalent radii's sum of one of the sheet's. A minimum that fails that test counts as bonded, but for a noble gas's. The energy that is simply called the well's is that of the lowest before the path's first hump, or where the faces are alike, of any deeper one after its last, whose mirror image would come first. One within the opening is any between the first and last humps, and can lie outside the sheet. The contacts are the shortest, and the tightest for the atoms' covalent radii, and needn't be whole shells. An element's widening is the mean move, away from the gas and within the sheet's plane, of its atom that is nearest to the gas and any up to 0.3 Å further.", "empty_sheet": {"cell": "C60O6", "lattice_constant_A": 2.456, "faces_are_alike": true, "widest_straight_channel_radius_to_the_nuclei_A": 2.82, "buckling_A": 0.0, "cell_moment_muB": 0, "about": "It was relaxed from the lowest form that an earlier search, in our DFT code, had found from starts near the plain cut. One whose atoms have hopped to other sites could be lower.", "largest_move_as_the_opening_relaxed_A": 0.04}, "free_gas": {"bonds_A": ["C–H 1.090", "C–H 1.090", "C–H 1.090", "C–H 1.090"], "moment_muB": 0}, "energies": {"top_over_the_free_gas_eV": {"r²SCAN+rVV10": 0.74, "HSE06+D3(BJ)": 0.75, "rev-vdW-DF2": 0.83, "RPBE+D3(0)": 0.93}, "well_over_the_free_gas_eV": {"r²SCAN+rVV10": -0.149, "HSE06+D3(BJ)": -0.144, "rev-vdW-DF2": -0.144, "RPBE+D3(0)": -0.14}, "top_over_the_well_eV": {"r²SCAN+rVV10": 0.89, "HSE06+D3(BJ)": 0.9, "rev-vdW-DF2": 0.98, "RPBE+D3(0)": 1.07}}, "agreement": {"top_over_the_free_gas": "The 4 functionals span 0.19 eV (26% of r²SCAN+rVV10's value), and agree on the sign.", "well_over_the_free_gas": "The 4 functionals span 0.009 eV (6% of r²SCAN+rVV10's value), and agree on the sign.", "note": "At the top the sheet's bonds are 0.17 Å shorter in all than when it is empty. By a fit across our cases, that alone raises RPBE+D3(0)'s value by about 0.1 eV, as the sheet isn't at its own lattice constant, so the spread here isn't that of the fully relaxed methods."}, "the_gas's_vibrations_per_cm": {"about": "Harmonic, with the sheet held still, and negative where imaginary. Those under about 100 are within the noise.", "free": [1318, 1319, 1320, 1554, 1557, 3023, 3142, 3143, 3145], "at_the_top": [32, 154, 193, 375, 395, 1322, 1324, 1343, 1553, 1577, 3133, 3249, 3250, 3271], "along_the_path": -141}, "what_zero_point_energy_would_add_to_the_top_eV": 0.103, "rates": {"about": "Passages a second through one opening, from the gas at 1 bar, by harmonic transition-state theory with no tunnelling: the prefactor times exp(−top/kT). The prefactor has the ideal gas's free energy, and its vibrations and zero-point energy, free and at the top, with the sheet held still and soft or imaginary modes taken as at least 50 cm⁻¹. It counts one saddle, however many alike there are, and assumes that the opening is empty, so it's rough, by a factor of ten or more. A method whose rate would exceed that at which the gas arrives at the channel is left out.", "at_25_C": {"the_gas's_entropy_J_per_mol_K": 186, "log10_of_arrivals_per_s": 9.0, "log10_of_the_prefactor_per_s": 4.4, "log10_of_the_rate_per_s": {"r²SCAN+rVV10": -8.1, "HSE06+D3(BJ)": -8.3, "rev-vdW-DF2": -9.6, "RPBE+D3(0)": -11.3}, "spread_in_decades": 3.2}, "at_400_C": {"the_gas's_entropy_J_per_mol_K": 222, "log10_of_arrivals_per_s": 8.8, "log10_of_the_prefactor_per_s": 5.5, "log10_of_the_rate_per_s": {"r²SCAN+rVV10": 0.0, "HSE06+D3(BJ)": -0.1, "rev-vdW-DF2": -0.7, "RPBE+D3(0)": -1.5}, "spread_in_decades": 1.4}}, "well_before_the_top": {"height_A": 2.14, "from_the_axis_A": 0.01, "own_bonds_A": ["C–H 1.091", "C–H 1.091", "C–H 1.088", "C–H 1.091"], "closest_contacts_A": ["H to O 3.01", "H to O 3.01", "H to O 3.01", "H to O 3.02", "H to O 3.02", "H to O 3.02"], "bader_charge_e": 0.01, "largest_move_of_a_sheet_atom_A": 0.01, "cell_moment_muB": 0}, "top_of_the_path": {"height_A": 0.0, "from_the_axis_A": 0.0, "own_bonds_A": ["C–H 1.079", "C–H 1.079", "C–H 1.079", "C–H 1.079"], "closest_contacts_A": ["H to O 2.10", "H to O 2.10", "H to O 2.20", "H to O 2.20", "H to O 2.29", "H to O 2.29"], "bader_charge_e": 0.01, "widening_A": {"O": 0.03}, "largest_move_of_a_sheet_atom_A": 0.08, "cell_moment_muB": 0, "energy_of_deforming_the_sheet_alone_eV": 0.05}, "path": {"about": "In r²SCAN+rVV10 on the quicker settings and the coarser mesh, with the smearing's entropy. Here energies count from the first image, in which the gas is already near the sheet, at about -0.06 eV from the free gas. The images include the saddles that were climbed. The others are only roughly relaxed, on springs, and can lie a few per cent over those. Of two humps that mirror each other only one was climbed.", "images_height_A": [3.65, 3.11, 2.56, 2.01, 1.47, 0.96, 0.5, 0.0, -0.56, -1.0, -1.48, -2.02, -2.56, -3.11, -3.65], "images_eV": [0.0, -0.03, -0.07, -0.08, 0.0, 0.26, 0.66, 0.81, 0.64, 0.24, -0.01, -0.08, -0.07, -0.03, 0.0], "saddles": [{"height_A": 0.0, "eV": 0.81}]}, "structures": {"about": "Cartesian positions in Å, from r²SCAN+rVV10, of the guest and then of 24 of the sheet's atoms about its way.", "cell": [[14.737, 0.0, 0.0], [-7.368, 12.762, 0.0], [0.0, 0.0, 14.0]], "empty": ["C -1.21 3.51 0.00", "O 0.00 2.82 0.00", "C 2.43 -2.81 0.00", "C 3.66 -3.53 0.00", "O 2.45 -1.41 0.00", "O 2.45 1.41 0.00", "C 3.65 0.70 0.00", "C 1.21 3.51 0.00", "C 2.43 2.81 0.00", "C 3.65 -0.70 0.00", "C -3.66 -3.53 0.00", "C -4.89 -1.40 0.00", "C -4.89 1.40 0.00", "C -3.65 0.70 0.00", "C -1.23 -4.94 0.00", "C -2.43 -2.81 0.00", "C -1.21 -3.51 0.00", "C -3.65 -0.70 0.00", "O -2.45 -1.41 0.00", "O -2.45 1.41 0.00", "C -2.43 2.81 0.00", "C 1.23 -4.94 0.00", "O 0.00 -2.82 0.00", "C 1.21 -3.51 0.00"], "well_before_the_top": ["C -0.01 -0.01 2.14", "H 0.48 0.90 2.50", "H 0.53 -0.88 2.50", "H -0.01 -0.01 1.05", "H -1.04 -0.03 2.50", "C -1.21 3.51 0.00", "O 0.00 2.82 -0.01", "C 2.43 -2.81 0.00", "C 3.66 -3.53 0.00", "O 2.45 -1.41 -0.01", "O 2.45 1.41 -0.01", "C 3.65 0.70 0.00", "C 1.21 3.51 0.00", "C 2.43 2.80 0.00", "C 3.65 -0.70 0.00", "C -3.66 -3.53 0.00", "C -4.89 -1.40 0.00", "C -4.89 1.40 0.00", "C -3.65 0.70 0.00", "C -1.23 -4.94 0.00", "C -2.43 -2.81 0.00", "C -1.21 -3.51 0.00", "C -3.65 -0.70 0.00", "O -2.45 -1.41 -0.01", "O -2.45 1.41 -0.01", "C -2.43 2.81 0.00", "C 1.23 -4.94 0.00", "O 0.00 -2.82 -0.01", "C 1.21 -3.51 0.00"], "top_of_the_path": ["C 0.00 0.00 0.00", "H 0.37 0.80 -0.63", "H 0.80 -0.37 0.62", "H -0.37 -0.79 -0.63", "H -0.80 0.37 0.63", "C -1.22 3.52 0.01", "O 0.00 2.85 0.04", "C 2.44 -2.82 -0.03", "C 3.67 -3.54 -0.02", "O 2.47 -1.43 -0.07", "O 2.47 1.42 0.02", "C 3.66 0.70 0.00", "C 1.22 3.52 0.03", "C 2.44 2.81 0.02", "C 3.66 -0.71 -0.03", "C -3.66 -3.54 0.02", "C -4.90 -1.40 0.00", "C -4.90 1.40 -0.02", "C -3.66 0.71 -0.03", "C -1.23 -4.94 0.02", "C -2.44 -2.81 0.02", "C -1.22 -3.52 0.02", "C -3.66 -0.70 0.00", "O -2.47 -1.42 0.02", "O -2.47 1.43 -0.06", "C -2.44 2.82 -0.02", "C 1.23 -4.94 0.01", "O 0.00 -2.85 0.04", "C 1.22 -3.52 0.00"]}, "run_times": ["r²SCAN+rVV10 relaxations of the perfect sheet's unit in VASP, at eight lattice constants (2 atoms): 292 s on 8 vCPUs (AMD EPYC).", "r²SCAN+rVV10 relaxation in VASP, with any trials of other spin states, 5 runs (66 to 71 atoms): 517 to 1,282 s each on 16 vCPUs (AMD EPYC, Intel Xeon).", "r²SCAN+rVV10 relaxation in VASP, with any trials of other spin states (5 atoms): 128 s on 8 vCPUs (AMD EPYC).", "a search for resting places and paths, by the learned potential PET-MAD-S 1.6 (71 atoms): 595 s on 8 vCPUs (AMD EPYC).", "r²SCAN+rVV10 relaxation of one image across its path, in VASP, 15 runs (71 atoms): 226 to 736 s each on 16 vCPUs (AMD EPYC, Intel Xeon).", "r²SCAN+rVV10 search for a saddle in VASP, with the guest's vibrations and any trials of other spin states there (71 atoms): 2,596 s on 16 vCPUs (AMD EPYC).", "single points in VASP, with any trials of other spin states, by r²SCAN+rVV10, rev-vdW-DF2, RPBE+D3(0), 3 runs (66 to 71 atoms): 2,432 to 3,515 s each on 16 vCPUs (AMD EPYC).", "single points in VASP, with any trials of other spin states, by r²SCAN+rVV10, HSE06+D3(BJ), 3 runs (66 to 71 atoms): 1,343 to 2,314 s each on 32 vCPUs (AMD EPYC).", "single points in VASP, with any trials of other spin states, by r²SCAN+rVV10 (66 atoms): 676 s on 16 vCPUs (AMD EPYC).", "the guest's vibrations by finite differences, in r²SCAN+rVV10, in VASP (5 atoms): 1,529 s on 8 vCPUs (AMD EPYC).", "single points in VASP, with any trials of other spin states, by r²SCAN+rVV10, rev-vdW-DF2, RPBE+D3(0) (5 atoms): 276 s on 8 vCPUs (AMD EPYC).", "single points in VASP, with any trials of other spin states, by r²SCAN+rVV10, HSE06+D3(BJ) (5 atoms): 121 s on 8 vCPUs (Intel Xeon).", "single points in VASP, with any trials of other spin states, by r²SCAN+rVV10 (5 atoms): 59 s on 8 vCPUs (Intel Xeon)."]}